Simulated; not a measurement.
{"formula": "ZrRu2IrB", "space_group": "P4/mmm", "property": "electric field gradients and quadrupole couplings", "method": {"name": "r²SCAN", "program": "dft", "known_error": "These runs use's own PAW data, which differ from the ground state's."}, "notes": ["The gradients are for atoms at rest. Vzz is the tensor's principal value of largest size. A coupling is the size of eQVzz/h, for the isotope's tabulated quadrupole moment Q (Stone, IAEA, INDC(NDS)-0833, 2021).", "Spin–orbit coupling is left out, which can move the gradients at and beside Ir. In our tests it moved some heavy elements' by next to nothing, and Bi's in Bi₂Se₃ by over half."], "caution": "Some of these results are doubtful; see the notes after them.", "structure": {"cell": {"a": 4.125, "c": 4.08}, "sites": [["Zr", "1a", 0, 0, 0], ["Ru", "2e", 0, 0.5, 0.5], ["Ir", "1c", 0.5, 0.5, 0], ["B", "1d", 0.5, 0.5, 0.5]], "relaxed_in": "r²SCAN", "starting_structure": "a calculated one from the Alexandria database"}, "values": {"sites": {"Zr": {"Vzz_1e21_V_per_m2": 0.5, "asymmetry": 0.0, "isotope": "91Zr", "quadrupole_coupling_size_MHz": 2.14, "highest_NQR_line_MHz": 0.642}, "Ru": {"Vzz_1e21_V_per_m2": -5.19, "asymmetry": 0.84, "isotope": "101Ru", "quadrupole_coupling_size_MHz": 57.8, "highest_NQR_line_MHz": 15.7}, "Ir": {"Vzz_1e21_V_per_m2": -17.2, "asymmetry": 0.0, "Vzz_axis": "along c (towards a neighbouring B)", "isotope": "191Ir", "quadrupole_coupling_size_MHz": 339, "highest_NQR_line_MHz": 169}, "B": {"Vzz_1e21_V_per_m2": -0.13, "asymmetry": 0.0, "isotope": "11B", "quadrupole_coupling_size_MHz": 0.129, "highest_NQR_line_MHz": 0.064}}}, "ground_state": {"method": "r²SCAN", "program": "dft", "energy_above_hull_meV_per_atom": 0, "magnetic_order": "none"}, "notes_on_the_results": {"notes": ["By Löwdin's projections in the DFT code, Ir's d orbitals hold 7.87 electrons, and dxy + dx²−y² − (dxz + dyz)/2 − dz² is +0.33, with z along the axis of Vzz. These counts move charge from anions to cations, so they compare only between sites with like neighbours, and to about 0.03 electron. A positive imbalance makes Vzz more positive, but uneven p orbitals, which aren't counted, often outweigh it.", "The gradient at Ir is less sure than the known error says.", "At Zr, Ru and B, a coarser mesh of k-points may change the gradient by up to a quarter, or by 0.04 × 10²¹ V/m² where it is small.", "Where the asymmetry is near 1, Vzz's sign and axis say little."]}, "run_times": {"this_property": ["r²SCAN single point with electric field gradients (5 atoms, 5,488 k-points): 25 s on 4 vCPUs (Intel Xeon).", "r²SCAN single point with electric field gradients on a coarser k-mesh as a check (5 atoms, 2,662 k-points): 32 s on 4 vCPUs (Intel Xeon).", "r²SCAN single point (5 atoms, 1,296 k-points): 10 s on 4 vCPUs (AMD EPYC).", "Together these used 4.5 vCPU-minutes."]}}